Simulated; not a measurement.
{"formula": "CsNaOsO4", "space_group": "I-4", "property": "spin–orbit splittings at the band edges", "method": {"name": "r²SCAN with spin–orbit coupling", "program": "dft", "known_error": "In our tests on 11 semiconductors with no atom heavier than tellurium, r²SCAN's split-off energies were typically 5% under the measured ones (in Carrier and Wei, arXiv:cond-mat/0403409), while its gaps are usually too narrow, and its spin splittings have had only one test against measurement (Sakano et al., arXiv:1205.3005)."}, "notes": ["The bands, and so the gap, were made self-consistent with spin–orbit coupling, with no atom moved.", "Coordinates of k are in the reciprocal axes of the conventional cell.", "The remaining notes are on the crystal's structure and ground state.", "The gap in r²SCAN is typically 20 to 30% too narrow, by our tests."], "caution": "Some of these results are doubtful; see the notes after them.", "values": {"r²SCAN_gap_without_the_coupling_eV": 1.43, "r²SCAN_gap_with_the_coupling_eV": 1.4, "valence_top_at": "zone-boundary point k = (0.5, 0.5, 0.5)", "conduction_bottom_at": "near k = (0.08, 0.08, 1)", "valence_spin_splitting_meV": 12, "conduction_spin_splitting_meV": 48, "conduction_spin_splitting_coefficient_α_eV_Å": 0.21}, "structure": {"cell": {"a": 6.374, "c": 8.041}, "sites": [["Cs", "2a", 0, 0, 0], ["Na", "2b", 0, 0, 0.5], ["Os", "2c", 0, 0.5, 0.25], ["O", "8g", 0.1153, 0.264, 0.3232]], "relaxed_in": "r²SCAN", "starting_structure": "a calculated one from the Alexandria database"}, "ground_state": {"method": "r²SCAN", "program": "dft", "energy_above_hull_meV_per_atom": 87, "magnetic_order": "none"}, "notes_on_the_results": {"notes": ["r²SCAN's gap with the coupling, 1.40 eV, is well under HSE06's with spin–orbit coupling, 2.55, which can make the spin splittings many times too large.", "Without the coupling, neither edge is a threefold level that lies clear of the other bands, so no split-off energy is given.", "Spins at the valence edge: the band's two branches lie 12 meV apart, with their spins along [0 0 1]. The edge is a valley away from the k-points at which time reversal makes them meet, so it has no linear coefficient. Of such points the band comes nearest to the edge at the zone-boundary point k = (0.5, 0.5, 0), 8.1 meV lower, near which its branches part by 2αk, with α of 0.06 eV Å along [2 1 0], under 0.05 along [0 0 1], and next to nothing at right angles to both.", "Spins at the conduction edge: the band's two branches lie 48 meV apart. The edge lies 0.116 Å⁻¹ from the zone-boundary point k = (0, 0, 1), where time reversal makes them meet, and 12 meV lower than the band there. Near that point they part by 2αk, with a linear coefficient α of 0.21 eV Å across [0 0 1] and next to nothing along it. The spins turn the opposite way to k as k goes round the point, in Dresselhaus's pattern. Their component along any one axis makes up at most 50% of their squared length, with each direction of k weighted by its splitting squared. Rashba's pattern makes up 0% of the spins' squared length, with the same weights."]}, "run_times": {"this_property": ["r²SCAN+SOC single point with band energies (7 atoms, 4×4×4 k-mesh, with a search for the band edges over many further k-points): 8 s on 16 vCPUs (Intel Xeon)."]}}